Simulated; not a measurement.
{"formula": "Y2Ni3GaSn4", "space_group": "P-4m2", "property": "Mössbauer parameters", "of": {"nucleus": "119Sn"}, "method": {"name": "r²SCAN", "program": "dft", "known_error": "In our tests its isomer shifts missed 27 measured ones by 0.12 mm/s on average, and its splittings were typically a quarter off, and too large for tin(II)."}, "notes": ["The parameters are for atoms at rest. Velocities are for the γ ray of 23.87 keV. The splitting has the sign of eQVzz, for the excited level's tabulated quadrupole moment Q of −132 mb (Stone, IAEA, INDC(NDS)-0833, 2021). A site's number counts its element's sites in the structure's order.", "The isomer shift is against CaSnO₃ or SnO₂, from the density at the nucleus by a straight line that is fitted to the measured shifts of 27 sites. How well it ranks similar crystals hasn't been tested.", "Spin–orbit coupling is left out, which can move the gradients at and beside Sn. In our tests it moved some heavy elements' by next to nothing, and Bi's in Bi₂Se₃ by over half."], "values": {"sites": {"Sn1": {"isomer_shift_mm_per_s": 1.54, "quadrupole_splitting_mm_per_s": 1.06, "Vzz_1e21_V_per_m2": -12.8, "asymmetry": 0, "Vzz_axis": "along c"}, "Sn2": {"isomer_shift_mm_per_s": 1.55, "quadrupole_splitting_mm_per_s": 1.13, "Vzz_1e21_V_per_m2": -13.6, "asymmetry": 0, "Vzz_axis": "along c"}, "Sn3": {"isomer_shift_mm_per_s": 1.65, "quadrupole_splitting_mm_per_s": -0.77, "Vzz_1e21_V_per_m2": 8.98, "asymmetry": 0.48, "Vzz_axis": "at right angles to c"}}, "mean_isomer_shift_mm_per_s": 1.6}, "structure": {"cell": {"a": 4.221, "c": 11.06}, "sites": [["Y", "2g", 0, 0.5, 0.257], ["Ni", "1a", 0, 0, 0], ["Ni", "2g", 0, 0.5, 0.6328], ["Ga", "1b", 0.5, 0.5, 0], ["Sn", "1c", 0.5, 0.5, 0.5], ["Sn", "1d", 0, 0, 0.5], ["Sn", "2g", 0, 0.5, 0.8544]], "relaxed_in": "r²SCAN", "starting_structure": "a guess, made by putting other elements into a known structure and scaling its cell"}, "ground_state": {"method": "r²SCAN", "program": "dft", "energy_above_hull_meV_per_atom": 106, "magnetic_order": "none"}, "notes_on_the_results": {"notes": ["By Löwdin's projections, Sn1's valence shell holds 1.33 s and 2.99 p electrons, of which the p orbital along the axis of Vzz holds 1.16 electrons, and the two across it 0.91 each on average; Sn2's valence shell holds 1.33 s and 2.99 p electrons, of which the p orbital along the axis of Vzz holds 1.17 electrons, and the two across it 0.91 each on average; Sn3's valence shell holds 1.28 s and 3.08 p electrons, of which the p orbital along the axis of Vzz holds 0.93 electrons, and the two across it 1.07 each on average. These counts move charge from anions to cations, so they compare only between sites with like neighbours, and to about 0.03 electron. In our tests such counts followed large changes of a gradient, but not always those of about 10%. In a few test crystals an s electron was worth about +3.6 mm/s of shift, and a p electron −0.4."]}, "run_times": {"this_property": ["r²SCAN single point with electric field gradients, 2 runs (10 atoms): 13 s (968 k-points) and 37 s (1,960 k-points) on 16 vCPUs (AMD EPYC).", "r²SCAN single point (10 atoms, 432 k-points): 68 s on 4 vCPUs (AMD EPYC).", "Together these used 18 vCPU-minutes."]}}